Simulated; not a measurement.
{"formula": "LiAg2MnCl6", "space_group": "P1", "property": "Bader charges", "method": {"name": "r²SCAN+U (U = 1.7 eV on Mn), with Bader's analysis of the density", "program": "our DFT code", "known_error": "In our tests on over 100 crystals, our DFT code's and VASP's mean charges of an element differed by 0.01 e in the median, and by about 0.3 e at most, in perchlorates, where our DFT code's match a calculation with all the electrons."}, "notes": ["Sites are numbered by element in the order of the structure's list, and are given only where an element's atoms differ by 0.05 e or more.", "A Bader charge is not an oxidation state: in a salt it's usually smaller, and in an alloy it also counts how the atoms share the space.", "Our own script averages the atoms' charges, and gives any maximum of the density on a bond between two like atoms of a non-metal or metalloid to those atoms.", "The remaining notes are on the crystal's structure and ground state.", "r²SCAN+U can choose the wrong magnetic order, or give one to a crystal that really has none."], "caution": "The crystal's structure or ground state is in some doubt; see the notes after the results.", "structure": {"cell": {"a": 6.52, "b": 6.53, "c": 6.607, "alpha": 68.64, "beta": 63.42, "gamma": 75.32}, "sites": [["Li", "1a", 0, 0, 0], ["Ag", "1a", 0.3252, 0.3533, 0.1768], ["Ag", "1a", 0.971, 0.6624, 0.7242], ["Mn", "1a", 0.6466, 0.3431, 0.5407], ["Cl", "1a", 0.3455, 0.129, 0.929], ["Cl", "1a", 0.342, 0.5889, 0.3918], ["Cl", "1a", 0.5983, 0.6161, 0.7336], ["Cl", "1a", 0.6588, 0.1296, 0.2846], ["Cl", "1a", 0.9773, 0.104, 0.6233], ["Cl", "1a", 0.965, 0.5949, 0.138]], "relaxed_in": "r²SCAN+U (U = 1.7 eV on Mn)", "starting_structure": "a calculated one from the Alexandria database"}, "values": {"mean_charges_e": {"Li": 0.91, "Ag": 0.73, "Mn": 1.48, "Cl": -0.64}, "charges_of_unlike_sites_e": {"Ag1": 0.83, "Ag2": 0.63, "Cl1": -0.66, "Cl2": -0.53, "Cl3": -0.64, "Cl4": -0.65, "Cl5": -0.73, "Cl6": -0.63}, "mean_basin_volumes_Å3": {"Li": 3.9, "Ag": 20.0, "Mn": 11.4, "Cl": 29.6}}, "ground_state": {"method": "r²SCAN+U", "program": "our DFT code", "energy_above_hull_meV_per_atom": 42, "magnetic_order": "ferrimagnetic"}, "notes_on_the_results": {"notes": ["The remaining notes are on the crystal's structure and ground state.", "The crystal has moments on Ag, which has no U, and in our tests on such compounds so narrow a gap in r²SCAN+U was typically a seventh of HSE06's."]}, "run_times": {"this_property": ["Our DFT code, r²SCAN+U single point with Bader charges (10 atoms, 240 k-points, spin-polarised): 96 s on 16 vCPUs (Intel Xeon)."]}}